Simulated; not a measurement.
{"formula": "Mg2Ag5Au", "space_group": "Pbam", "property": "orbital make-up of the electronic states", "method": {"name": "r²SCAN, with Löwdin's projections of the states", "program": "our DFT code", "known_error": "In our tests on 61 crystals, our DFT code and VASP agreed within 0.05 eV on a centre and 1 point on a share nine times in ten, but another choice of orbitals often changes a share by 10 to 60% of itself, and typically moves a centre by 0.1 eV, or by 0.3 for an early metal's d and 0.7 for a metal's p."}, "notes": ["Our DFT code projects the states on free atoms' orbitals, made orthogonal by Löwdin's method, and our own script averages over energy, so counts and shares are approximate.", "A shell's centre is the mean energy of the middle 80% of its filled states, over all its element's atoms, and its marks are the means around their 10% and 90% points. Its count includes its share of the bonds, so a formally empty shell has one too.", "Energies are from the Fermi level, and states are counted down to −12 eV. A shell may have gaps between its marks, so its centre is a mean and needn't be a level. Weight in a distant band can pull a mark far out, and the centre too.", "Densities of states are of both spins, and are converged to about 5%, except beside narrow peaks and in dips. Those at the Fermi level are averaged over about 0.1 eV, so beside a steep edge they take in its tail.", "These states are calculated without spin–orbit coupling, which would split Au 5d."], "caution": "Some of these results are doubtful; see the notes after them.", "values": {"filled_shells": {"Ag 4d": {"electrons_per_atom": 9.9, "centre_eV": -5.09, "lower_mark_eV": -6.3, "upper_mark_eV": -3.8}, "Au 5d": {"electrons_per_atom": 9.8, "centre_eV": -4.83, "lower_mark_eV": -6.2, "upper_mark_eV": -3.5}}, "states_at_the_fermi_level_per_eV_per_atom": 0.3, "mean_states_per_eV_per_atom_in_ranges_from_the_fermi_level": {"−1.5 to 0 eV": 0.26, "−0.3 to 0 eV": 0.28, "0 to 0.3 eV": 0.28, "0 to 1.5 eV": 0.26}, "shares_at_the_fermi_level_percent": {"Ag 4d": 9, "Au 5d": 3, "the rest": 88}, "states_at_the_fermi_level_per_eV_per_atom_of_its_element": {"Ag 4d": 0.042, "Au 5d": 0.064}}, "structure": {"cell": {"a": 5.833, "b": 11.682, "c": 4.091}, "sites": [["Mg", "4g", 0.2331, 0.3798, 0], ["Ag", "2b", 0, 0, 0.5], ["Ag", "4g", 0.2345, 0.1288, 0], ["Ag", "4h", 0.0152, 0.7498, 0.5], ["Au", "2d", 0, 0.5, 0.5]], "relaxed_in": "r²SCAN", "starting_structure": "a calculated one from the Alexandria database"}, "ground_state": {"method": "r²SCAN", "program": "our DFT code", "energy_above_hull_meV_per_atom": 25, "magnetic_order": "none"}, "notes_on_the_results": {"notes": ["Within 1.5 eV of the Fermi level the density of states, per eV and atom and averaged over about 0.1 eV, is highest (0.30) at −0.60 eV. Within 1.5 eV of the Fermi level it is lowest (0.18) at −1.35 eV.", "The rest of the states lies in shells that aren't named, such as most elements' outer s, or in no orbital, as between the atoms. At the Fermi level it is so large that the named shells are a poor description. Most metals' empty p shells aren't projected on, so their neighbours' counts and shares take in part of that weight."]}, "run_times": {"this_property": ["Our DFT code, r²SCAN single point with density of states (16 atoms, 162 k-points, 1,056-point k-mesh for the density of states): 79 s on 16 vCPUs (Intel Xeon)."]}}